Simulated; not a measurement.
{"series": "A molecule parts over two of the surface's atoms (the proton's relay: none; the surface: hydroxylated β-Ga₂O₃(010), with 5.8 terminal OH and 5.8 bridging OH per nm²; the atoms to which its halves are drawn: Ga and OH)", "what_changes": "the etchant", "about": "These values are gathered from the members' own records, and the series may have further members that aren't given here. A pair of members is compared in the methods that have both. The methods disagree on it if two put it in opposite orders, each by more than any stated margin, and it's otherwise too close to tell if one is within that margin. Signs are counted likewise. A percentage is null where the mean size is within the margin. Agreement between methods doesn't show that they're right.", "quantities": [{"quantity": "the largest rise on the whole way from the reactants to the products, any desorption included, in eV", "methods_and_checks": ["Plane-wave PAW DFT on slabs in VASP 6.6.1, with no zero-point terms. A learned potential proposed the structures, r²SCAN+rVV10 converged them, and any other method is a single point on those. This sort of step hasn't been checked against measurements. Where 17 saddles from the same search were set against experiments, mostly for small molecules on silicon and metals, r²SCAN+rVV10's energy from the gas was off by 0.38 eV on average (70% of their mean size), and too low in 16. These checks, and any counts of repeated searches, are from calculations in our DFT code, another code. The quickest 26 of 28 steps that were searched afresh in both codes had the same sort of outcome, though in one a search found only a part of the path. Their r²SCAN+rVV10 barriers and other energies differed by a mean 0.018 eV (under 2%), and by at most 0.05 eV but for two reaction energies (0.13 and 0.28 eV), whose searches probably found different products. The other 2 weren't compared. RPBE has no dispersion term, so can put a state that dispersion binds, as it does a large adsorbed molecule, far too high. The methods' agreement is therefore also counted without it."], "members": [{"member": "HBr", "note": "Only a later part of the step has a saddle."}, {"member": "HCl", "note": "No saddle was found.", "r²SCAN+rVV10": 0.9, "HSE06-D3(BJ)": 0.76, "rev-vdW-DF2": 0.72, "RPBE": 0.13}, {"member": "HF", "note": "In r²SCAN+rVV10 its surface after the step lies 0.37 eV above the lowest product found, so a better way to the gas may need up to that much less.", "r²SCAN+rVV10": 1.21, "HSE06-D3(BJ)": 1.04, "rev-vdW-DF2": 1.01, "RPBE": 0.48}, {"member": "HI", "note": "Only a later part of the step has a saddle."}], "agreement": {"margin": 0.03, "all methods but RPBE": {"on_each_member's_sign": {"agree": 2, "disagree": 0}, "on_each_pair's_order": {"agree": 1, "disagree": 0}}, "all methods": {"on_each_member's_sign": {"agree": 2, "disagree": 0}, "on_each_pair's_order": {"agree": 1, "disagree": 0}}, "HSE06-D3(BJ) against r²SCAN+rVV10": {"on_each_member's_sign": {"agree": 2, "disagree": 0}, "on_each_pair's_order": {"agree": 1, "disagree": 0}, "mean_difference": -0.155, "mean_absolute_difference_as_percent_of_the_mean_size": 14.7, "mean_absolute_difference_in_changes_between_members_as_percent_of_their_mean_size": 9.7}, "rev-vdW-DF2 against r²SCAN+rVV10": {"on_each_member's_sign": {"agree": 2, "disagree": 0}, "on_each_pair's_order": {"agree": 1, "disagree": 0}, "mean_difference": -0.19, "mean_absolute_difference_as_percent_of_the_mean_size": 18.0, "mean_absolute_difference_in_changes_between_members_as_percent_of_their_mean_size": 6.5}, "RPBE against r²SCAN+rVV10": {"on_each_member's_sign": {"agree": 2, "disagree": 0}, "on_each_pair's_order": {"agree": 1, "disagree": 0}, "mean_difference": -0.75, "mean_absolute_difference_as_percent_of_the_mean_size": 71.1, "mean_absolute_difference_in_changes_between_members_as_percent_of_their_mean_size": 12.9}}}, {"quantity": "the adsorption energy, in eV", "methods_and_checks": ["Plane-wave PAW DFT on slabs in VASP 6.6.1, with no zero-point terms. A learned potential proposed the structures, r²SCAN+rVV10 converged them, and any other method is a single point on those. This sort of step hasn't been checked against measurements. Where 17 saddles from the same search were set against experiments, mostly for small molecules on silicon and metals, r²SCAN+rVV10's energy from the gas was off by 0.38 eV on average (70% of their mean size), and too low in 16. These checks, and any counts of repeated searches, are from calculations in our DFT code, another code. The quickest 26 of 28 steps that were searched afresh in both codes had the same sort of outcome, though in one a search found only a part of the path. Their r²SCAN+rVV10 barriers and other energies differed by a mean 0.018 eV (under 2%), and by at most 0.05 eV but for two reaction energies (0.13 and 0.28 eV), whose searches probably found different products. The other 2 weren't compared. RPBE has no dispersion term, so can put a state that dispersion binds, as it does a large adsorbed molecule, far too high. The methods' agreement is therefore also counted without it."], "members": [{"member": "HBr", "note": "Its own record lists a doubt. Its path starts with one bond already parted, for which no saddle was located.", "r²SCAN+rVV10": -0.44, "HSE06-D3(BJ)": -0.4, "rev-vdW-DF2": -0.36, "RPBE": 0.23}, {"member": "HF", "r²SCAN+rVV10": -0.89, "HSE06-D3(BJ)": -0.78, "rev-vdW-DF2": -0.86, "RPBE": -0.54}, {"member": "HI", "note": "Its own record lists a doubt. Its path starts with one bond already parted, for which no saddle was located.", "r²SCAN+rVV10": -0.42, "HSE06-D3(BJ)": -0.46, "rev-vdW-DF2": -0.36, "RPBE": 0.13}], "agreement": {"margin": 0.03, "all methods but RPBE": {"on_each_member's_sign": {"agree": 3, "disagree": 0}, "on_each_pair's_order": {"agree": 2, "disagree": 0, "too_close_to_tell": 1}}, "all methods": {"on_each_member's_sign": {"agree": 1, "disagree": 2}, "on_each_pair's_order": {"agree": 2, "disagree": 0, "too_close_to_tell": 1}}, "HSE06-D3(BJ) against r²SCAN+rVV10": {"on_each_member's_sign": {"agree": 3, "disagree": 0}, "on_each_pair's_order": {"agree": 2, "disagree": 0, "too_close_to_tell": 1}, "mean_difference": 0.0367, "mean_absolute_difference_as_percent_of_the_mean_size": 10.9, "mean_absolute_difference_in_changes_between_members_as_percent_of_their_mean_size": 31.9}, "rev-vdW-DF2 against r²SCAN+rVV10": {"on_each_member's_sign": {"agree": 3, "disagree": 0}, "on_each_pair's_order": {"agree": 2, "disagree": 0, "too_close_to_tell": 1}, "mean_difference": 0.0567, "mean_absolute_difference_as_percent_of_the_mean_size": 9.7, "mean_absolute_difference_in_changes_between_members_as_percent_of_their_mean_size": 10.6}, "RPBE against r²SCAN+rVV10": {"on_each_member's_sign": {"agree": 1, "disagree": 2}, "on_each_pair's_order": {"agree": 2, "disagree": 0, "too_close_to_tell": 1}, "mean_difference": 0.523, "mean_absolute_difference_as_percent_of_the_mean_size": 89.7, "mean_absolute_difference_in_changes_between_members_as_percent_of_their_mean_size": 68.1}}}, {"quantity": "the reaction energy, in eV", "methods_and_checks": ["Plane-wave PAW DFT on slabs in VASP 6.6.1, with no zero-point terms. A learned potential proposed the structures, r²SCAN+rVV10 converged them, and any other method is a single point on those. This sort of step hasn't been checked against measurements. Where 17 saddles from the same search were set against experiments, mostly for small molecules on silicon and metals, r²SCAN+rVV10's energy from the gas was off by 0.38 eV on average (70% of their mean size), and too low in 16. These checks, and any counts of repeated searches, are from calculations in our DFT code, another code. The quickest 26 of 28 steps that were searched afresh in both codes had the same sort of outcome, though in one a search found only a part of the path. Their r²SCAN+rVV10 barriers and other energies differed by a mean 0.018 eV (under 2%), and by at most 0.05 eV but for two reaction energies (0.13 and 0.28 eV), whose searches probably found different products. The other 2 weren't compared. RPBE has no dispersion term, so can put a state that dispersion binds, as it does a large adsorbed molecule, far too high. The methods' agreement is therefore also counted without it."], "members": [{"member": "HBr", "note": "Its own record lists a doubt. It's to the lowest product found. The path's own is -0.07 eV in r²SCAN+rVV10.", "r²SCAN+rVV10": -0.72, "HSE06-D3(BJ)": -0.87, "rev-vdW-DF2": -0.67, "RPBE": -0.62}, {"member": "HCl", "note": "It's to the lowest product found. The path's own is -0.49 eV in r²SCAN+rVV10.", "r²SCAN+rVV10": -0.61, "HSE06-D3(BJ)": -0.7, "rev-vdW-DF2": -0.56, "RPBE": -0.54}, {"member": "HF", "note": "It's to the lowest product found. The path's own is -0.05 eV in r²SCAN+rVV10.", "r²SCAN+rVV10": -0.42, "HSE06-D3(BJ)": -0.38, "rev-vdW-DF2": -0.39, "RPBE": -0.51}, {"member": "HI", "note": "Its own record lists a doubt. It's to the lowest product found. The path's own is -0.01 eV in r²SCAN+rVV10.", "r²SCAN+rVV10": -0.7, "HSE06-D3(BJ)": -0.93, "rev-vdW-DF2": -0.67, "RPBE": -0.56}], "agreement": {"margin": 0.03, "all methods but RPBE": {"on_each_member's_sign": {"agree": 4, "disagree": 0}, "on_each_pair's_order": {"agree": 5, "disagree": 0, "too_close_to_tell": 1}}, "all methods": {"on_each_member's_sign": {"agree": 4, "disagree": 0}, "on_each_pair's_order": {"agree": 3, "disagree": 1, "too_close_to_tell": 2}}, "HSE06-D3(BJ) against r²SCAN+rVV10": {"on_each_member's_sign": {"agree": 4, "disagree": 0}, "on_each_pair's_order": {"agree": 5, "disagree": 0, "too_close_to_tell": 1}, "mean_difference": -0.108, "mean_absolute_difference_as_percent_of_the_mean_size": 20.8, "mean_absolute_difference_in_changes_between_members_as_percent_of_their_mean_size": 87.9}, "rev-vdW-DF2 against r²SCAN+rVV10": {"on_each_member's_sign": {"agree": 4, "disagree": 0}, "on_each_pair's_order": {"agree": 5, "disagree": 0, "too_close_to_tell": 1}, "mean_difference": 0.04, "mean_absolute_difference_as_percent_of_the_mean_size": 6.5, "mean_absolute_difference_in_changes_between_members_as_percent_of_their_mean_size": 8.1}, "RPBE against r²SCAN+rVV10": {"on_each_member's_sign": {"agree": 4, "disagree": 0}, "on_each_pair's_order": {"agree": 3, "disagree": 0, "too_close_to_tell": 3}, "mean_difference": 0.055, "mean_absolute_difference_as_percent_of_the_mean_size": 16.3, "mean_absolute_difference_in_changes_between_members_as_percent_of_their_mean_size": 72.7}}}]}